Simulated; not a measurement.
{"formula": "Sr4SnSe5", "space_group": "I4", "property": "electronic permittivity and Born charges", "method": {"name": "HSE06 perturbation theory, with the ions held, on the structure from r²SCAN+rVV10", "program": "dft", "known_error": "In our tests of HSE06 on 19 crystals without moments, the electronic permittivity was typically 2% from the measured one, and at worst 35% too low."}, "notes": ["The indices and the reflectance, at normal incidence, hold well below the gap and above the vibrations, and the polarisability is by Clausius and Mossotti's relation. A single permittivity is a mean over directions, and the single index and the reflectance follow from the mean electronic permittivity. The principal indices are listed lowest first, and the birefringence is their spread.", "Tensors have x along a and y in the plane of a and b, and a Born tensor is that of the atom at its site's listed position, with a row for each direction of the field. An element's sites are numbered in the structure's order.", "The structure's stability wasn't tested in HSE06.", "The values leave out spin–orbit coupling.", "The remaining notes are on the crystal's structure and ground state.", "The gap in r²SCAN+rVV10 is typically 20 to 30% too narrow, by our tests."], "caution": "Some of these results are doubtful; see the notes after them.", "values": {"electronic_permittivity": 5.96, "refractive_index": 2.44, "principal_refractive_indices": [2.404, 2.404, 2.513], "birefringence": 0.109, "reflectance_below_the_gap": 0.175, "electronic_polarisability_Å3_per_formula_unit": 44.6, "electronic_permittivity_tensor": [[5.78, 0, 0], [0, 5.78, 0], [0, 0, 6.31]], "born_charges_e": [{"site": "Sr", "mean": 2.36, "tensor": [[2.57, 0.05, -0.02], [0.05, 2.17, -0.04], [-0.07, -0.25, 2.35]]}, {"site": "Sn", "mean": 3.57, "tensor": [[3.71, -0.03, 0], [0.03, 3.71, 0], [0, 0, 3.28]]}, {"site": "Se1", "mean": -2.68, "tensor": [[-2.03, 0.09, 0], [-0.09, -2.03, 0], [0, 0, -3.98]]}, {"site": "Se2", "mean": -2.58, "tensor": [[-2.43, -0.31, -0.01], [-0.28, -3.15, -0.02], [-0.08, -0.18, -2.17]]}]}, "structure": {"cell": {"a": 9.817, "c": 6.231}, "sites": [["Sr", "8c", 0.1011, 0.2995, 0], ["Sn", "2a", 0, 0, 0.4824], ["Se", "2a", 0, 0, 0.0397], ["Se", "8c", 0.0993, 0.2984, 0.4988]], "relaxed_in": "r²SCAN+rVV10", "starting_structure": "a calculated one from the Alexandria database"}, "ground_state": {"method": "r²SCAN+rVV10", "program": "dft", "energy_above_hull_meV_per_atom": 20, "magnetic_order": "none"}, "notes_on_the_results": {"notes": ["Those differ slightly, which adds to the error of any difference between the runs, and can by itself fail a check.", "The field's first k-mesh was too coarse, so HSE06's response is from a finer one."]}, "run_times": {"this_property": ["HSE06 single point (10 atoms, 3×3×3 k-mesh): 19 s on 16 vCPUs (AMD EPYC).", "HSE06 DFPT permittivity and Born charges with their ground state (10 atoms, 3×3×3 k-mesh, 4×4×4 k-mesh for the field's response in a reduced basis, 2×2×2 k-mesh for the exact exchange in that response): 16 min on 32 vCPUs (Intel Xeon).", "HSE06 DFPT permittivity and Born charges with their ground state (10 atoms, 81 k-points, further k-points of its own for the field's response): 7.8 min on 32 vCPUs (Intel Xeon).", "Together these used 13 vCPU-hours."]}}